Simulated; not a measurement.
{"formula": "Bi6O7Cl3F", "space_group": "Pnma", "property": "refractive index and optical absorption", "method": {"name": "r²SCAN by independent particles, moved to HSE06's gap, without excitons, local fields, phonons or spin–orbit coupling", "program": "dft", "known_error": "In our tests on 54 crystals with direct gaps over 1.2 eV, it missed the refractive index measured below the gap by 3% on average, while Abbe numbers were about a quarter too high, and absorption near the edge was often only half the measured."}, "notes": ["If p, d or f levels of Bi form a band edge, spin–orbit coupling mixes them, which can brighten a weak or forbidden transition, though not one that parity forbids, and can shrink the spread between polarisations.", "The onsets share the error of HSE06's gap. In our tests on 56 compounds of Tl, Pb or Bi, HSE06 without spin–orbit coupling missed the measured gap by 0.5 eV on average, and was usually too wide.", "The remaining notes are on the crystal's structure and ground state.", "With spin–orbit coupling a gap in r²SCAN is usually too narrow, so it needn't be nearer the real one than the gap without."], "caution": "Some of these results are doubtful; see the notes after them.", "values": {"refractive_index_at_long_wavelengths": 2.26, "electronic_permittivity": 5.09, "refractive_index_at_589_nm": 2.34, "refractive_index_at_589_nm_by_polarisation": {"along a": 2.3, "along b": 2.41, "along c": 2.3}, "birefringence_at_long_wavelengths": 0.102, "birefringence_at_589_nm": 0.113, "abbe_number": 22, "onset_of_direct_absorption_at_1_per_μm_eV": 4.25, "onset_above_band_gap_eV": 0.33, "onset_of_direct_absorption_at_10_per_μm_eV": 4.69, "direct_absorption_at_589_nm_per_μm": 0, "efficiency_of_an_ideal_solar_cell_0.5_μm_thick_by_direct_absorption_percent": 0.0}, "structure": {"cell": {"a": 20.446, "b": 3.83, "c": 15.466}, "sites": [["Bi", "4c", 0.0557, 0.25, 0.0621], ["Bi", "4c", 0.0788, 0.25, 0.7716], ["Bi", "4c", 0.0985, 0.25, 0.3429], ["Bi", "4c", 0.2581, 0.25, 0.9109], ["Bi", "4c", 0.2701, 0.25, 0.213], ["Bi", "4c", 0.4374, 0.25, 0.0618], ["O", "4c", 0.0308, 0.25, 0.6487], ["O", "4c", 0.0426, 0.25, 0.464], ["O", "4c", 0.2133, 0.25, 0.344], ["O", "4c", 0.2055, 0.25, 0.7822], ["O", "4c", 0.367, 0.25, 0.9026], ["O", "4c", 0.3775, 0.25, 0.2153], ["O", "4c", 0.5003, 0.25, 0.5605], ["Cl", "4c", 0.1945, 0.25, 0.5614], ["Cl", "4c", 0.357, 0.25, 0.6859], ["Cl", "4c", 0.3626, 0.25, 0.4414], ["F", "4c", 0.0033, 0.25, 0.1961]], "relaxed_in": "r²SCAN", "starting_structure": "a measured one from the Crystallography Open Database"}, "ground_state": {"method": "r²SCAN", "program": "dft", "energy_above_hull_meV_per_atom": 0, "magnetic_order": "none"}, "notes_on_the_results": {"notes": ["Every transition is moved up by 0.61 eV, which makes the least direct gap 3.99 eV, as in HSE06. The band gap in HSE06 is 3.92 eV, and without phonons nothing is absorbed between the two.", "The transition across r²SCAN's least direct gap, at Γ, is weak: its Kane energy 2|p|²/m is 0.26 eV, as a mean over polarisations (0.00 along a, 0.00 along b and 0.79 along c). That is summed over the 2 transitions within about 0.03 eV of the lowest. The first transition at that point whose mean Kane energy is 1 eV or more lies 0.53 eV higher.", "Some polarisation reaches 1 per μm at 4.05 eV, and at 4.47 eV all of them do, a spread of 0.42 eV. By axis, it is first reached at 4.30 eV along a, 4.47 eV along b and 4.05 eV along c.", "Up to 11 eV, the mean ε₂, smoothed by 0.1 eV, has peaks of 9.4 at 6.1 eV and 8.1 at 7.9 eV.", "Spin–orbit coupling, which is left out, narrows the least direct gap by 0.51 eV, and may move the onsets by as much.", "The remaining notes are on the crystal's structure and ground state.", "The ground state's band edges weren't searched for again with spin–orbit coupling, so its gap with that may be too wide.", "Without spin–orbit coupling, a wide gap in r²SCAN of an oxide of Bi is typically within about 10% of the measured edge of absorption."]}, "run_times": {"this_property": ["HSE06 single point with band energies (68 atoms, 6 k-points, bands at 1 k-point): 89 s on 32 vCPUs (Intel Xeon).", "r²SCAN single point with independent-particle optics (68 atoms, 20 k-points, 10-point k-mesh for the optics, 559 bands, k·p interpolation between the k-points): 4.4 min on 16 vCPUs (Intel Xeon).", "r²SCAN single point with independent-particle optics (68 atoms, 20 k-points, 1 k-point for the optics, 116 empty bands): 97 s on 16 vCPUs (Intel Xeon).", "Together these used 2.4 vCPU-hours."]}}